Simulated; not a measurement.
{"formula": "Sr2Au2Sb", "space_group": "Immm", "property": "Bader charges", "method": {"name": "r²SCAN+rVV10, with Bader's analysis of the density", "program": "our DFT code", "known_error": "In our tests on over 100 crystals, our DFT code's and VASP's mean charges of an element differed by 0.01 e in the median, and by about 0.3 e at most, in perchlorates, where our DFT code's match a calculation with all the electrons."}, "notes": ["A Bader charge is not an oxidation state: in a salt it's usually smaller, and in an alloy it also counts how the atoms share the space.", "Our own script averages the atoms' charges, and gives any maximum of the density on a bond between two like atoms of a non-metal or metalloid to those atoms.", "Electrons between the atoms, as in an electride, count as an atom's unless the density has a maximum there.", "The values leave out spin–orbit coupling."], "structure": {"cell": {"a": 4.625, "b": 6.656, "c": 8.784}, "sites": [["Sr", "4i", 0, 0, 0.2911], ["Au", "4g", 0, 0.2926, 0], ["Sb", "2b", 0, 0.5, 0.5]], "relaxed_in": "r²SCAN+rVV10", "starting_structure": "a calculated one from the Alexandria database"}, "values": {"mean_charges_e": {"Sr": 1.39, "Au": -1.01, "Sb": -0.76}, "mean_basin_volumes_Å3": {"Sr": 19.3, "Au": 30.3, "Sb": 36.0}}, "ground_state": {"method": "r²SCAN+rVV10", "program": "our DFT code", "energy_above_hull_meV_per_atom": 101, "magnetic_order": "none"}, "run_times": {"this_property": ["Our DFT code, r²SCAN+rVV10 single point with Bader charges (5 atoms, 720 k-points): 21 s on 4 vCPUs (AMD EPYC)."]}}